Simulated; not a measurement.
{"formula": "LaNi4Al6", "space_group": "P-6m2", "property": "relaxed structure and formation energy", "method": {"name": "r²SCAN", "program": "dft", "known_error": "On alloys and other crystals with few anions or none in our tests, it missed measured formation enthalpies by 0.05 eV per atom and volumes by 1.5% on average. Its competing phases and elements may have used one too. Put on one zero, their energies agreed within 0.13 meV per atom in nine of ten, but about one magnetic run in fifty ended in another state."}, "notes": ["A learned potential took the relaxation's first steps, and DFT finished it. No distortion of lower symmetry was looked for, except any that an order of spins or orbitals brings, so the crystal may be unstable against one.", "The hull is built from a list of measured and predicted phases of these elements, in the same method. Most of those were relaxed by a learned potential and then loosely by DFT, which in a few left the potential's cell as it was.", "In our tests the cohesive energies of 22 transition metals missed by 0.4 eV per atom on average, and a compound carries its elements' errors in proportion.", "The states at the Fermi level are averaged over about 0.1 eV.", "A label such as Ni1 counts that element's sites, in the structure's order.", "The formation energy is relative to double hcp La, ferromagnetic fcc Ni and fcc Al.", "Our list of phases has no other structure of this formula, so none was compared."], "structure": {"cell": {"a": 6.93, "c": 3.969}, "sites": [["La", "1a", 0, 0, 0], ["Ni", "1c", "1/3", "2/3", 0], ["Ni", "3k", 0.7884, 0.2116, 0.5], ["Al", "3j", 0.533, 0.467, 0], ["Al", "3k", 0.2036, 0.7964, 0.5]], "relaxed_in": "r²SCAN", "before_relaxation": {"source": "a calculated one from the Alexandria database", "space_group": "P-6m2", "cell": {"a": 6.986, "c": 3.985}, "sites": [["La", "1a", 0, 0, 0], ["Ni", "1c", "1/3", "2/3", 0], ["Ni", "3k", 0.7898, 0.2102, 0.5], ["Al", "3j", 0.5332, 0.4668, 0], ["Al", "3k", 0.2029, 0.7971, 0.5]]}}, "values": {"formation_energy_eV_per_atom": -0.59, "energy_above_hull_meV_per_atom": 65, "cohesive_energy_eV_per_atom": 4.6, "band_gap_eV": 0.0, "states_at_fermi_level_per_eV_per_atom": 0.49, "unenhanced_sommerfeld_coefficient_mJ_per_K2_per_mol_of_atoms": 1.16, "density_g_per_cm3": 5.39, "volume_Å3_per_atom": 15.01, "magnetic_order": "none", "dimensions_of_bonding": 3, "is_polar": false, "nearest_neighbours_Å": {"Ni–Al": 2.4, "La–Al": 3.15}, "neighbours": {"La": "12 Al (6 at 3.15 and 6 at 3.49 Å), 6 Ni at 3.22 Å and 2 La at 3.97 Å", "Ni1": "9 Al (3 at 2.40 and 6 at 2.52 Å)", "Ni2": "6 Al (2 at 2.49 and 4 at 2.51 Å), 2 Ni at 2.53 Å and 2 La at 3.22 Å", "Al1": "5 Ni (1 at 2.40 and 4 at 2.51 Å), 6 Al (2 at 2.78 and 4 at 2.89 Å) and 2 La at 3.49 Å", "Al2": "4 Ni (2 at 2.49 and 2 at 2.52 Å), 6 Al (2 at 2.70 and 4 at 2.89 Å) and 2 La at 3.15 Å"}, "lowest_mixture_of_other_formulas": [{"formula": "NiAl", "space_group": "Pm-3m", "share_of_atoms": 0.364, "formation_energy_eV_per_atom": -0.676, "structure_is_from": "the Materials Project"}, {"formula": "LaNi2Al5", "space_group": "Immm", "share_of_atoms": 0.364, "formation_energy_eV_per_atom": -0.636, "structure_is_from": "the Materials Project"}, {"formula": "LaNi2Al3", "space_group": "Cmcm", "share_of_atoms": 0.273, "formation_energy_eV_per_atom": -0.654, "structure_is_from": "the Materials Project"}], "energy_above_that_mixture_meV_per_atom": 65}, "notes_on_the_results": {"notes": ["The relaxed crystal is itself among the listed phases, one from Alexandria.", "No lower state came from starting with parallel or opposed spins."]}, "run_times": {"relaxation_and_ground_state": ["The learned potential PET-OMat, first guess at the structure, which DFT may not use (11 atoms): 14 s on 4 vCPUs (AMD EPYC).", "r²SCAN single point, 10 runs (11 atoms): from 11 s (225 k-points, light settings) to 22 s (225 k-points, spin-polarised, light settings) on 4 vCPUs (AMD EPYC), summing to 2.6 min.", "r²SCAN single point, 4 runs (22 atoms, spin-polarised, light settings): from 16 s (5×5×5 k-mesh) to 32 s (180 k-points) on 16 vCPUs (AMD EPYC), summing to 1.8 min.", "r²SCAN relaxation (11 atoms, 270 k-points, 5 steps): 19 s on 4 vCPUs (AMD EPYC).", "r²SCAN single point with band energies (11 atoms, 360 k-points, bands at 144 k-points): 13 s on 16 vCPUs (AMD EPYC).", "Together these used 45 vCPU-minutes."]}}